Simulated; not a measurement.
{"formula": "BaAuF6", "space_group": "P-1", "property": "electronic permittivity and Born charges", "method": {"name": "HSE06 perturbation theory, with the ions held, on the structure from r²SCAN, in its magnetic order", "program": "dft", "known_error": "In our tests of HSE06 on 15 magnetic insulators, beside four in which it gave no value or didn't finish, the electronic permittivity was typically 6% from the measured one, and no crystal's mean error was much over 10%, except in two compounds of Eu, whose values were 20 and 51% too high, but no tested crystal had a moment on a 4d or 5d metal."}, "notes": ["The indices and the reflectance, at normal incidence, hold well below the gap and above the vibrations, and the polarisability is by Clausius and Mossotti's relation. A single permittivity is a mean over directions, and the single index and the reflectance follow from the mean electronic permittivity. The principal indices are listed lowest first, and the birefringence is their spread.", "Tensors have x along a and y in the plane of a and b, and a Born tensor is that of the atom at its site's listed position, with a row for each direction of the field. An element's sites are numbered in the structure's order.", "The structure's stability wasn't tested in HSE06.", "The values leave out spin–orbit coupling.", "The remaining notes are on the crystal's structure and ground state.", "r²SCAN can choose the wrong magnetic order, or give one to a crystal that really has none."], "caution": "Some of these results are doubtful; see the notes after them.", "structure": {"cell": {"a": 4.682, "b": 5.036, "c": 5.121, "alpha": 95.9, "beta": 98.36, "gamma": 98.04}, "sites": [["Ba", "1a", 0, 0, 0], ["Au", "1h", 0.5, 0.5, 0.5], ["F", "2i", 0.1544, 0.5599, 0.2688], ["F", "2i", 0.269, 0.1653, 0.5564], ["F", "2i", 0.4367, 0.7462, 0.851]], "relaxed_in": "r²SCAN", "starting_structure": "a calculated one from the Open Quantum Materials Database"}, "values": {"electronic_permittivity": 3.02, "refractive_index": 1.74, "principal_refractive_indices": [1.626, 1.667, 1.91], "birefringence": 0.284, "reflectance_below_the_gap": 0.073, "electronic_polarisability_Å3_per_formula_unit": 11.3, "electronic_permittivity_tensor": [[2.8, -0.07, -0.11], [-0.07, 2.99, 0.47], [-0.11, 0.47, 3.28]], "born_charges_e": [{"site": "Ba", "mean": 2.95, "tensor": [[3.02, -0.16, 0.09], [0.12, 2.93, 0.13], [-0.04, 0.42, 2.9]]}, {"site": "Au", "mean": 3.09, "tensor": [[2.95, 0.27, 0.16], [0.11, 3.13, 0.38], [0.37, 0.2, 3.17]]}, {"site": "F1", "mean": -0.9, "tensor": [[-1.12, 0.26, -0.61], [0.25, -0.65, 0.16], [-0.55, 0.24, -0.94]]}, {"site": "F2", "mean": -0.91, "tensor": [[-0.74, -0.53, 0.14], [-0.58, -1.35, 0.15], [0.08, 0.15, -0.64]]}, {"site": "F3", "mean": -1.21, "tensor": [[-1.12, 0.22, 0.34], [0.21, -1.04, -0.56], [0.3, -0.69, -1.46]]}]}, "ground_state": {"method": "r²SCAN", "program": "dft", "energy_above_hull_meV_per_atom": 22, "magnetic_order": "antiferromagnetic"}, "notes_on_the_results": {"notes": ["Where the gap without exact exchange is narrow or closed, as it is here, HSE06's electronic permittivity can be far off.", "The remaining notes are on the crystal's structure and ground state.", "Without a U, the gap in r²SCAN of a compound with moments on an open d shell can be several times too narrow."]}, "run_times": {"this_property": ["HSE06 single point (16 atoms, 40 k-points, spin-polarised): 59 s on 16 vCPUs (Intel Xeon).", "HSE06 DFPT permittivity and Born charges with their ground state (16 atoms, 40 k-points, further k-points of its own for the field's response, spin-polarised): 12 min on 32 vCPUs (Intel Xeon).", "Together these used 6.8 vCPU-hours."]}}